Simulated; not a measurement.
{"title": "The residual resistivity of TiSi2 (C54) with Re on sites of Ti, 2.9 for each 100 of all its sites, which is 9% of its Ti sites", "composition, at.%": {"Ti": 30.5, "Si": 66.7, "Re": 2.9}, "the perfect crystal": "TiSi2 (C54), Fddd (70)", "series": ["The residual resistivity of TiSi2 (C54) with Re on sites of Ti", "The residual resistivity of TiSi2 (C54) with defects, about 3 for each 100 of all the crystal's sites", "The residual resistivity of silicides with Re on sites of the other element, about 3 for each 100 of all the crystal's sites"], "method": "The Kubo–Greenwood formula, summed by our own script on the levels and velocities of plane-wave PAW DFT in VASP 6.6.1, in r²SCAN, PBEsol and LDA, all on structures that PBEsol relaxed at 400 eV on 2×2×2 k-points. Each method has one self-consistent run on each cell, on 8 other inequivalent k-points, at 400 eV, with a Gaussian smearing of 0.1 eV and the PBE PAW datasets Si, Ti_pv and Re. The runs have no spin, and no moments were tried. A periodic cell conducts perfectly by itself, so each one's conductivity, as a mean over directions, was summed with an added scattering rate η of 0.1 to 0.5 eV (a Lorentzian's half width), and fitted to 1/(ρ + aη) + cη. The result is the cells' mean ρ, and the extrapolation is our own. The atoms are at rest, so it leaves out phonons, as well as grain boundaries, surfaces, spin–orbit coupling and localisation beyond the cell.", "structures found by": "Three supercells of different shapes each had 70 Ti and 140 Si sites. In each, 6 random Ti atoms were replaced by Re. Each cell was shaken and relaxed on the learned potential PET-MAD, and PBEsol then relaxed its atoms and its cell. The disorder is frozen in, and wasn't annealed. We didn't calculate whether the crystal would hold so much, or would hold it in this form, so a real film may instead have other defects, clusters or a second phase.", "our tests": "We compared about 680 of our results with about 3 defects for each 100 sites, in PBEsol, with the dilute limit by another method and program, which they needn't match exactly. In hosts with ample carriers, about 530 defects with no spin gave a median of 0.99 times that limit, with four fifths between 0.78 and 1.22 times, and all between 0.3 and 2.5. Another 70 weak scatterers, whose limit is under 5 µΩ·cm, gave 0.8 to 2.3 times, and 34 that were run with spin 0.2 to 1.9. In semimetals and other hosts with few carriers, 46 gave 0.1 to 3.3 times. That leaves out the cases that we call unresolved and ten whose guests lay in another place, and no larger amount was compared. The functionals share these errors, so their spread is no bound on them.", "lab check": "This method narrowly passed its lab check on crystals. r²SCAN (or PBEsol, for three with moments) was off by a factor of 1.32 on average, where our limit for passing is 1.35, against the measured residual resistivities of 21 crystals with 2 to 26% of vacancies or solutes. It gave 0.6 to 1.3 times the measured value, but 3.5 times for one nitride whose perfect crystal is unstable. It put in the right order all ten pairs that differ only in amount, and whose measured values differ by over 20%. None had interstitials or exchanged atoms, and none was of NiAl, TiN, Ru, Mo, Rh or Ir.", "doubts": ["Some of these results are doubtful; see the notes after them."], "results": {"r²SCAN": {"the residual resistivity, in µΩ·cm": 42.5, "the same from each cell alone, µΩ·cm": [42.7, 46.8, 38.0], "the same from η of 0.2 to 0.6 eV, µΩ·cm": 50.6, "the same for the perfect crystal, which should give zero, µΩ·cm": 1.1, "states at the Fermi level, per eV and atom": 0.26, "the perfect crystal's states there": 0.36}, "PBEsol": {"the residual resistivity, in µΩ·cm": 42.0, "the same from each cell alone, µΩ·cm": [42.2, 46.0, 37.9], "the same from η of 0.2 to 0.6 eV, µΩ·cm": 50.9, "the same for the perfect crystal, which should give zero, µΩ·cm": 1.4, "states at the Fermi level, per eV and atom": 0.27, "the perfect crystal's states there": 0.39}, "LDA": {"the residual resistivity, in µΩ·cm": 41.6, "the same from each cell alone, µΩ·cm": [42.2, 45.5, 37.3], "the same from η of 0.2 to 0.6 eV, µΩ·cm": 50.7, "the same for the perfect crystal, which should give zero, µΩ·cm": 1.4, "states at the Fermi level, per eV and atom": 0.27, "the perfect crystal's states there": 0.4}}, "the methods' range, as % of their mean": 2, "the resistivity over the number of defects for each 100 of all the sites, µΩ·cm": {"r²SCAN": 15, "PBEsol": 15, "LDA": 15}, "each element's rough share of the states at the Fermi level within the atoms' spheres, in r²SCAN, %": {"Ti": 76, "Si": 17, "Re": 6}, "the relaxed cells, in PBEsol": {"density, g/cm³": 4.69, "the perfect crystal's density, g/cm³": 4.18, "swelling over the perfect crystal with as many sites, % by volume (unsure by 0.5 points or more)": -0.8, "the largest principal strain of any cell against the perfect crystal, at equal volumes, % (unsure by up to 2 points)": 0.2, "rms move of the atoms from their sites, Å": 0.02, "shortest and typical distance from an atom of the first element to the nearest of the second, Å": {"Re–Re": [3.2, 4.42], "Re–Ti": [3.14, 3.16], "Re–Si": [2.52, 2.53], "Ti–Ti": [3.13, 3.16], "Ti–Si": [2.5, 2.52], "Si–Si": [2.48, 2.5]}}, "the first cell": {"vectors, Å": [[-4.736, -12.228, 4.248], [4.738, 4.075, 12.743], [-11.841, 8.152, 4.245]], "atoms, Å": [["Si", -15.39, -3.33, 10.6], ["Si", -3.55, -8.87, 6.38], ["Si", -14.21, -2.76, 12.73], ["Si", -2.39, -5.38, 8.52], ["Si", -3.55, -3.37, 6.38], ["Si", -3.56, -0.7, 6.35], ["Si", -2.37, -2.75, 8.49], ["Si", -2.37, 2.73, 8.5], ["Si", -1.18, 0.71, 6.36], ["Si", -1.19, 3.36, 6.37], ["Si", -0.01, 1.33, 8.49], ["Si", -4.73, -5.42, 12.75], ["Si", -3.56, -7.46, 10.6], ["Si", -3.57, -4.78, 10.64], ["Si", -2.36, -6.86, 12.72], ["Si", -2.37, -1.34, 12.73], ["Si", -1.19, -3.37, 10.62], ["Si", -1.19, -0.7, 10.61], ["Si", 0.0, -2.75, 12.74], ["Si", 0.0, 2.78, 12.75], ["Si", 1.18, 0.7, 10.62], ["Si", 1.2, 3.37, 10.62], ["Si", 2.38, 1.29, 12.76], ["Si", -2.36, -5.4, 16.98], ["Si", -1.16, -7.44, 14.85], ["Si", -1.18, -4.77, 14.86], ["Si", -4.73, -10.88, 4.22], ["Si", -4.74, -5.4, 4.25], ["Si", 1.19, -3.36, 14.86], ["Si", 1.18, -0.71, 14.87], ["Si", -2.37, -6.81, 4.25], ["Si", -2.37, -1.29, 4.23], ["Si", -1.18, -3.39, 2.15], ["Si", -1.17, -0.69, 2.11], ["Si", -11.86, 5.41, 8.51], ["Si", -4.73, -9.49, 8.49], ["Si", -5.93, 0.72, 6.38], ["Si", -5.92, 3.39, 6.37], ["Si", -4.75, 1.32, 8.51], ["Si", -9.48, -5.42, 12.74], ["Si", -3.55, 4.77, 6.37], ["Si", -8.28, -4.8, 10.61], ["Si", -2.37, 5.4, 8.49], ["Si", -7.1, -1.35, 12.72], ["Si", -5.92, -3.37, 10.62], ["Si", -5.94, -0.7, 10.61], ["Si", -4.73, -2.75, 12.75], ["Si", -4.73, 2.75, 12.74], ["Si", -3.56, 0.7, 10.61], ["Si", -3.55, 3.37, 10.62], ["Si", -2.37, 1.33, 12.74], ["Si", -2.36, 6.81, 12.74], ["Si", -1.18, 4.78, 10.61], ["Si", -5.91, -4.78, 14.87], ["Si", 0.02, 5.4, 12.73], ["Si", -4.74, -1.33, 16.97], ["Si", -3.56, -3.36, 14.87], ["Si", -3.56, -0.71, 14.86], ["Si", -2.36, -2.74, 16.98], ["Si", -7.11, -1.29, 4.25], ["Si", -1.2, 0.7, 14.86], ["Si", -1.18, 3.37, 14.87], ["Si", -4.74, -2.83, 4.25], ["Si", -4.73, 2.76, 4.25], ["Si", -3.54, 0.7, 2.11], ["Si", -8.28, -8.84, 6.37], ["Si", -2.37, 1.33, 4.24], ["Si", -7.1, -5.41, 8.5], ["Si", -5.92, -7.46, 6.36], ["Si", -5.92, -4.8, 6.37], ["Si", -4.72, -6.83, 8.49], ["Si", -4.74, -1.3, 8.48], ["Si", -8.29, 4.79, 6.38], ["Si", -8.28, 7.41, 6.36], ["Si", -7.11, 5.4, 8.5], ["Si", -11.85, -1.34, 12.76], ["Si", -10.64, -3.36, 10.62], ["Si", -10.67, -0.75, 10.64], ["Si", -9.47, -2.75, 12.75], ["Si", -9.48, 2.74, 12.75], ["Si", -8.3, 0.76, 10.64], ["Si", -8.3, 3.37, 10.61], ["Si", -7.1, 1.34, 12.76], ["Si", -7.1, 6.81, 12.74], ["Si", -5.92, 4.77, 10.63], ["Si", -5.92, 7.44, 10.62], ["Si", -4.73, 5.4, 12.74], ["Si", -9.46, -1.34, 16.99], ["Si", -8.29, -3.37, 14.87], ["Si", -8.27, -0.76, 14.84], ["Si", -7.1, -2.76, 16.98], ["Si", -7.1, 2.79, 17.01], ["Si", -5.93, 0.71, 14.87], ["Si", -5.9, 3.38, 14.87], ["Si", -4.73, 1.29, 17.0], ["Si", -9.47, 2.74, 4.25], ["Si", -3.55, 4.79, 14.86], ["Si", -3.54, 7.44, 14.86], ["Si", -7.1, 1.35, 4.24], ["Si", -11.81, -5.4, 8.49], ["Si", -10.65, -7.46, 6.37], ["Si", -10.66, -4.79, 6.36], ["Si", -9.46, -6.82, 8.5], ["Si", -9.45, -1.28, 8.48], ["Si", -8.29, -3.39, 6.37], ["Si", -8.29, -0.68, 6.37], ["Si", -7.11, -2.79, 8.48], ["Si", -7.11, 2.75, 8.5], ["Si", -13.03, 0.71, 10.62], ["Si", -1.18, -4.78, 6.37], ["Si", -11.84, 1.3, 12.73], ["Si", 0.0, -1.34, 8.48], ["Si", -10.66, 4.79, 10.62], ["Si", -10.67, 7.45, 10.61], ["Si", -9.47, 5.42, 12.74], ["Si", 2.39, 2.74, 8.51], ["Si", -8.28, 8.84, 10.63], ["Si", -13.02, -0.7, 14.88], ["Si", -7.1, 9.47, 12.76], ["Si", 0.01, -5.36, 12.73], ["Si", -10.65, 0.73, 14.88], ["Si", -10.63, 3.38, 14.86], ["Si", -9.46, 1.33, 16.99], ["Si", -9.48, 6.82, 16.98], ["Si", -8.28, 4.8, 14.87], ["Si", -8.29, 7.45, 14.87], ["Si", -7.1, 5.41, 16.99], ["Si", -7.12, 10.88, 17.01], ["Si", -5.91, 8.86, 14.87], ["Si", -10.66, -0.76, 19.14], ["Si", -9.47, 5.41, 4.25], ["Si", -14.19, -1.33, 8.5], ["Si", -8.28, 0.73, 19.1], ["Si", -13.04, -0.7, 6.38], ["Si", -11.83, -2.77, 8.51], ["Si", -11.85, 2.75, 8.5], ["Si", -10.67, 0.72, 6.37], ["Si", -10.67, 3.37, 6.37], ["Si", -9.49, 1.32, 8.51], ["Si", -9.48, 6.82, 8.49], ["Ti", -2.34, -8.16, 8.5], ["Ti", -1.18, 2.03, 10.63], ["Ti", -2.39, -0.02, 8.48], ["Ti", -3.53, -6.11, 14.85], ["Ti", 0.02, 4.08, 8.48], ["Ti", -1.18, -2.03, 14.86], ["Ti", -2.36, -4.08, 12.74], ["Ti", 0.0, -0.01, 12.74], ["Ti", -5.9, -10.2, 6.35], ["Ti", 2.39, 4.08, 12.73], ["Ti", -3.55, -6.11, 6.38], ["Ti", -4.72, -8.15, 4.24], ["Ti", -1.21, -2.04, 6.37], ["Ti", -2.4, -4.07, 4.26], ["Ti", 1.2, 2.05, 6.37], ["Ti", -0.01, -0.01, 4.23], ["Ti", -3.55, 6.11, 10.61], ["Ti", -4.74, 4.07, 8.5], ["Ti", -5.94, -2.02, 14.85], ["Ti", -7.11, -4.07, 12.74], ["Ti", -3.55, 2.04, 14.88], ["Ti", -4.75, 0.0, 12.74], ["Ti", -1.16, 6.11, 14.87], ["Ti", -2.35, 4.06, 12.75], ["Ti", -8.29, -6.1, 6.37], ["Ti", -4.73, -4.08, 16.99], ["Ti", -7.1, -4.06, 4.25], ["Ti", -3.56, 2.02, 6.37], ["Ti", -4.74, 0.03, 4.24], ["Ti", -5.9, -6.12, 10.62], ["Ti", -7.09, -8.15, 8.49], ["Ti", -3.56, -2.05, 10.61], ["Ti", -4.73, -4.1, 8.51], ["Ti", -10.66, -2.03, 14.88], ["Ti", -11.84, -4.06, 12.74], ["Ti", -8.29, 2.04, 14.88], ["Ti", -5.91, 6.12, 14.87], ["Ti", -7.11, 4.06, 12.75], ["Ti", -8.28, -2.03, 19.11], ["Ti", -4.73, 8.15, 12.74], ["Ti", -7.11, 0.0, 16.98], ["Ti", -8.3, 2.03, 6.38], ["Ti", -4.72, 4.07, 17.0], ["Ti", -5.93, 6.12, 6.36], ["Ti", -7.11, 4.1, 4.24], ["Ti", -8.3, -2.04, 10.6], ["Ti", -9.47, -4.06, 8.48], ["Ti", -5.94, 2.02, 10.63], ["Ti", -7.13, -0.01, 8.5], ["Ti", 1.17, -2.05, 10.61], ["Ti", 0.0, -4.09, 8.5], ["Ti", -8.27, 10.21, 14.89], ["Ti", -9.47, 8.15, 12.74], ["Ti", -10.63, 2.04, 19.1], ["Ti", -11.82, -0.01, 16.99], ["Ti", -13.03, 2.03, 6.38], ["Ti", -9.47, 4.06, 16.99], ["Ti", -10.67, 6.11, 6.37], ["Ti", -7.11, 8.16, 17.0], ["Ti", -13.01, -2.02, 10.62], ["Ti", -10.67, 2.05, 10.62], ["Ti", -11.83, 0.0, 8.51], ["Ti", -8.3, 6.11, 10.62], ["Ti", -9.49, 4.07, 8.49], ["Re", -1.15, -6.13, 10.6], ["Re", -3.56, -2.03, 2.13], ["Re", -5.94, -2.03, 6.36], ["Re", -9.5, 0.01, 12.76], ["Re", -10.66, -2.06, 6.38], ["Re", -14.17, -4.05, 8.48]]}, "notes_on_the_results": {"doubts": ["In PBEsol and LDA a higher range of η moves the value by over 20%."]}, "run_times": ["relaxations with the learned potential PET-MAD, and not DFT, 4 runs (210 atoms): 25 to 32 s each on 4 vCPUs (AMD EPYC, Intel Xeon).", "PBEsol relaxation, in VASP, 4 runs (210 atoms): 601 to 2,920 s each on 32 vCPUs (AMD EPYC, Intel Xeon).", "r²SCAN single point with optical matrix elements, in VASP, 6 runs (210 atoms): 2,737 to 5,067 s each on 32 vCPUs (AMD EPYC, Intel Xeon).", "PBEsol single point with optical matrix elements, in VASP, 6 runs (210 atoms): 1,251 to 4,128 s each on 32 vCPUs (AMD EPYC).", "LDA single point with optical matrix elements, in VASP, 6 runs (210 atoms): 875 to 4,322 s each on 32 vCPUs (AMD EPYC, Intel Xeon)."]}